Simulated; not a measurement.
{"formula": "SrY2O4", "space_group": "Pnma", "property": "Raman spectrum", "method": {"name": "harmonic modes at Γ, from force constants, Born charges and Raman tensors by perturbation theory in r²SCAN, with Placzek's formula for a powder's areas at 532 nm and 300 K, off resonance", "program": "The DFT code, with our own scripts for the modes, their symmetries and their areas", "known_error": "In our tests on 40 insulators, half of 110 measured Raman lines were met within 1.4%, and nine in ten within 7%; the line of largest area was the one that is measured strongest in 8 of 10 crystals (whose spectra we took from memory), and no efficiency was set against a measured one."}, "notes": ["Strongest means of largest area. Widths aren't calculated, and a narrow line may stand taller.", "The remaining notes are on the crystal's structure and ground state.", "The gap in r²SCAN is typically 20 to 30% too narrow, by our tests."], "caution": "Some of these results are doubtful; see the notes after them.", "structure": {"cell": {"a": 10.072, "b": 3.409, "c": 11.92}, "sites": [["Sr", "4c", 0.2472, 0.25, 0.1496], ["Y", "4c", 0.0769, 0.25, 0.3879], ["Y", "4c", 0.0771, 0.25, 0.8895], ["O", "4c", 0.075, 0.25, 0.5773], ["O", "4c", 0.2886, 0.25, 0.8249], ["O", "4c", 0.3742, 0.25, 0.5199], ["O", "4c", 0.4853, 0.25, 0.2839]], "relaxed_in": "r²SCAN", "starting_structure": "a measured one from the Crystallography Open Database"}, "values": {"lines_allowed_by_symmetry": 42, "strongest_line_cm-1": 411, "strongest_line_percent_of_area": 12, "strongest_line_efficiency_1e-9_per_cm_per_sr": 23, "total_efficiency_1e-9_per_cm_per_sr": 190, "lines": [{"frequency_cm-1": 78, "symmetry": "Ag", "area_percent_of_strongest": 94, "kinetic_energy_and_motion": "Y 63%, Sr 19%, O 18%"}, {"frequency_cm-1": 79, "symmetry": "B1g", "area_percent_of_strongest": "<1", "kinetic_energy_and_motion": "Sr 91%"}, {"frequency_cm-1": 86, "symmetry": "B3g", "area_percent_of_strongest": 2, "kinetic_energy_and_motion": "Sr 99%"}, {"frequency_cm-1": 105, "symmetry": "B1g", "area_percent_of_strongest": 39, "kinetic_energy_and_motion": "Y 89%"}, {"frequency_cm-1": 110, "symmetry": "B2g", "area_percent_of_strongest": 1, "kinetic_energy_and_motion": "Sr 53%, Y 43%"}, {"frequency_cm-1": 111, "symmetry": "Ag", "area_percent_of_strongest": 15, "kinetic_energy_and_motion": "Sr 84%"}, {"frequency_cm-1": 115, "symmetry": "B3g", "area_percent_of_strongest": 5, "kinetic_energy_and_motion": "Y 93%"}, {"frequency_cm-1": 132, "symmetry": "Ag", "area_percent_of_strongest": 2, "kinetic_energy_and_motion": "Sr 65%, Y 20%, O 15%"}, {"frequency_cm-1": 132, "symmetry": "B3g", "area_percent_of_strongest": 13, "kinetic_energy_and_motion": "Y 93%"}, {"frequency_cm-1": 135, "symmetry": "B2g", "area_percent_of_strongest": "<1", "kinetic_energy_and_motion": "Sr 60%, Y 36%"}, {"frequency_cm-1": 141, "symmetry": "B1g", "area_percent_of_strongest": 2, "kinetic_energy_and_motion": "Y 89%"}, {"frequency_cm-1": 150, "symmetry": "B2g", "area_percent_of_strongest": "<1", "kinetic_energy_and_motion": "O 54%, Y 29%, Sr 17%"}, {"frequency_cm-1": 178, "symmetry": "Ag", "area_percent_of_strongest": 18, "kinetic_energy_and_motion": "Y 56%, O 43%"}, {"frequency_cm-1": 193, "symmetry": "B2g", "area_percent_of_strongest": 2, "kinetic_energy_and_motion": "Y 44%, O 40%, Sr 16%"}, {"frequency_cm-1": 202, "symmetry": "B2g", "area_percent_of_strongest": 6, "kinetic_energy_and_motion": "Y 51%, Sr 35%"}, {"frequency_cm-1": 213, "symmetry": "Ag", "area_percent_of_strongest": 24, "kinetic_energy_and_motion": "Y 92%"}, {"frequency_cm-1": 221, "symmetry": "Ag", "area_percent_of_strongest": 53, "kinetic_energy_and_motion": "O 57%, Y 35%"}, {"frequency_cm-1": 227, "symmetry": "B2g", "area_percent_of_strongest": 1, "kinetic_energy_and_motion": "Y 58%, O 30%"}, {"frequency_cm-1": 253, "symmetry": "B2g", "area_percent_of_strongest": 14, "kinetic_energy_and_motion": "Y 91%"}, {"frequency_cm-1": 272, "symmetry": "Ag", "area_percent_of_strongest": 21, "kinetic_energy_and_motion": "Y 56%, O 31%"}, {"frequency_cm-1": 293, "symmetry": "B1g", "area_percent_of_strongest": 70, "kinetic_energy_and_motion": "O 91%; stretches Y–O"}, {"frequency_cm-1": 299, "symmetry": "B3g", "area_percent_of_strongest": 11, "kinetic_energy_and_motion": "O 94%; stretches Y–O"}, {"frequency_cm-1": 316, "symmetry": "B3g", "area_percent_of_strongest": 4, "kinetic_energy_and_motion": "O 98%; stretches Y–O"}, {"frequency_cm-1": 319, "symmetry": "B1g", "area_percent_of_strongest": 1, "kinetic_energy_and_motion": "O 99%; stretches Y–O"}, {"frequency_cm-1": 321, "symmetry": "Ag", "area_percent_of_strongest": 9, "kinetic_energy_and_motion": "O 65%, Y 30%; stretches Y–O"}, {"frequency_cm-1": 324, "symmetry": "B2g", "area_percent_of_strongest": 5, "kinetic_energy_and_motion": "O 90%; stretches Y–O"}, {"frequency_cm-1": 334, "symmetry": "Ag", "area_percent_of_strongest": 47, "kinetic_energy_and_motion": "O 75%, Y 24%; stretches Y–O"}, {"frequency_cm-1": 350, "symmetry": "B2g", "area_percent_of_strongest": 2, "kinetic_energy_and_motion": "O 96%; stretches Y–O"}, {"frequency_cm-1": 355, "symmetry": "B3g", "area_percent_of_strongest": 18, "kinetic_energy_and_motion": "O 99%; stretches Y–O"}, {"frequency_cm-1": 358, "symmetry": "B1g", "area_percent_of_strongest": 23, "kinetic_energy_and_motion": "O 100%; stretches Y–O"}, {"frequency_cm-1": 383, "symmetry": "Ag", "area_percent_of_strongest": 14, "kinetic_energy_and_motion": "O 94%; stretches Y–O"}, {"frequency_cm-1": 391, "symmetry": "B2g", "area_percent_of_strongest": "<1", "kinetic_energy_and_motion": "O 89%"}, {"frequency_cm-1": 411, "symmetry": "Ag", "area_percent_of_strongest": 100, "kinetic_energy_and_motion": "O 95%; stretches Y–O"}, {"frequency_cm-1": 418, "symmetry": "B3g", "area_percent_of_strongest": 69, "kinetic_energy_and_motion": "O 94%; stretches Y–O"}, {"frequency_cm-1": 419, "symmetry": "B1g", "area_percent_of_strongest": 10, "kinetic_energy_and_motion": "O 94%; stretches Y–O"}, {"frequency_cm-1": 428, "symmetry": "Ag", "area_percent_of_strongest": 22, "kinetic_energy_and_motion": "O 98%; stretches Y–O"}, {"frequency_cm-1": 434, "symmetry": "B2g", "area_percent_of_strongest": 19, "kinetic_energy_and_motion": "O 98%; stretches Y–O"}, {"frequency_cm-1": 478, "symmetry": "Ag", "area_percent_of_strongest": 67, "kinetic_energy_and_motion": "O 99%; stretches Y–O"}, {"frequency_cm-1": 485, "symmetry": "B2g", "area_percent_of_strongest": 5, "kinetic_energy_and_motion": "O 89%"}, {"frequency_cm-1": 553, "symmetry": "B2g", "area_percent_of_strongest": 2, "kinetic_energy_and_motion": "O 93%; stretches Y–O"}, {"frequency_cm-1": 605, "symmetry": "Ag", "area_percent_of_strongest": 10, "kinetic_energy_and_motion": "O 96%; stretches Y–O"}, {"frequency_cm-1": 617, "symmetry": "B2g", "area_percent_of_strongest": 2, "kinetic_energy_and_motion": "O 93%; stretches Y–O"}], "optical_modes_by_where_symmetry_allows_them": {"Raman": "14Ag + 7B1g + 14B2g + 7B3g", "infrared": "13B1u + 6B2u + 13B3u", "neither Raman nor infrared": "7Au"}, "mean_electronic_permittivity": 3.85}, "ground_state": {"method": "r²SCAN", "program": "dft", "energy_above_hull_meV_per_atom": 0, "magnetic_order": "none"}, "notes_on_the_results": {"notes": ["The line at 78 cm⁻¹ is 94% as strong as the strongest, so a small error could make them change places.", "A separate calculation of its harmonic spectrum, by frozen waves, found no imaginary mode at its own wavevectors."]}, "run_times": {"this_property": ["r²SCAN DFPT Γ-point phonons, permittivity and Born charges with their ground state (28 atoms, 24 k-points, 24-point k-mesh for the density and further k-points of its own for the field's response): 80 s on 16 vCPUs (AMD EPYC).", "r²SCAN DFPT Raman tensors and χ⁽²⁾ with their ground state (28 atoms, 20 k-points, 42-point k-mesh for the density and further k-points of its own for the field's response): 2.1 min on 16 vCPUs (Intel Xeon).", "Together these used 55 vCPU-minutes."]}}